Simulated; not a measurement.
{"formula": "HoNiO3", "space_group": "Pnma", "property": "band gap", "method": {"name": "HSE06, without phonons or spin–orbit coupling", "program": "our DFT code", "known_error": "In our tests HSE06 and r²SCAN disagreed on which magnets are half-metals, as on Co₂MnSi and Co₂FeSi, and we have no test of one spin's gap against measurement."}, "notes": ["HSE06 exaggerates a metal's splitting of the spins, and can make a half-metal of one that really has no such gap, or no moments.", "The calculation keeps the crystal's symmetry, so it could miss a gap that needs orbitals or charges to order, or atoms to pair.", "The remaining notes are on the crystal's structure and ground state.", "Ho is calculated as trivalent, with its 4f electrons held in the core, so their moment and levels are left out. Its PAW file is pslibrary's, regenerated with an added f projector that was set by agreement with VASP.", "r²SCAN+U can choose the wrong magnetic order, or give one to a crystal that really has none."], "caution": "The crystal's structure or ground state is in some doubt; see the notes after the results.", "structure": {"cell": {"a": 5.532, "b": 7.362, "c": 5.141}, "sites": [["Ho", "4c", 0.0777, 0.25, 0.4788], ["Ni", "4a", 0, 0, 0], ["O", "4c", 0.4704, 0.25, 0.6036], ["O", "8d", 0.1935, 0.5515, 0.6948]], "relaxed_in": "r²SCAN+U (U = 2.4 eV on Ni)", "starting_structure": "a calculated one from the Materials Project"}, "values": {"band_gap_eV": 0.0, "gap_of_one_spin_eV": 3.83, "sizes_of_the_largest_moments_within_atomic_spheres_μB": {"Ni": 1.09}}, "measured": ["Measured on HoNiO3 (perovskite, P21/c): ordered moment 1.4 μB (for Ni, Ni(1) site, magnetic structure refinement).", "Measured on HoNiO3 (perovskite, P21/c): ordered moment 0.6 μB (for Ni, Ni(2) site, magnetic structure refinement).", "Measured on HoNiO3 (monoclinic P21/n, P21/c): ordered moment 0.6 μB (for Ni, smaller-moment Ni site, charge-ordered)."], "ground_state": {"method": "r²SCAN+U", "program": "our DFT code", "energy_above_hull_meV_per_atom": 0, "band_gap_eV": 0.0, "magnetic_order_without_4f_moments": "ferromagnetic"}, "notes_on_the_results": {"notes": ["The valence and conduction bands overlap, by at least 0.08 eV.", "It is a half-metal in HSE06: the minority spin has a gap of 3.83 eV, with the Fermi level about 1.5 eV above the gap's lower edge.", "In r²SCAN+U it is a half-metal too.", "The remaining notes are on the crystal's structure and ground state.", "The crystal comes out as a metal with its U, which suits insulators: a U favours moments, and an order of charges or orbitals that would open a gap can be missed."]}, "run_times": {"this_property": ["Our DFT code, HSE06 single point with band energies, 2 runs (20 atoms, 90 k-points, bands at 16 k-points, spin-polarised): 25 to 27 min each on 16 vCPUs (AMD EPYC).", "Our DFT code, PBEsol+U single point, 2 runs (20 atoms, 18 k-points, spin-polarised): 13 to 17 s each on 4 vCPUs (AMD EPYC).", "Our DFT code, PBEsol+U search for the lowest filling of the orbitals (20 atoms, 18 k-points, spin-polarised, light settings): 13 s on 4 vCPUs (AMD EPYC).", "Together these used 14 vCPU-hours."]}}